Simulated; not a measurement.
{"formula": "LaRh3Ge2", "space_group": "P6/mmm", "property": "orbital make-up of the electronic states", "method": {"name": "r²SCAN, with Löwdin's projections of the states", "program": "our DFT code", "known_error": "In our tests on 61 crystals, our DFT code and VASP agreed within 0.05 eV on a centre and 1 point on a share nine times in ten, but another choice of orbitals often changes a share by 10 to 60% of itself, and typically moves a centre by 0.1 eV, or by 0.3 for an early metal's d and 0.7 for a metal's p."}, "notes": ["Our DFT code projects the states on free atoms' orbitals, made orthogonal by Löwdin's method, and our own script averages over energy, so counts and shares are approximate.", "A shell's centre is the mean energy of the middle 80% of its filled states, over all its element's atoms, and its marks are the means around their 10% and 90% points. Its count includes its share of the bonds, so a formally empty shell has one too.", "Energies are from the Fermi level, and states are counted down to −12 eV, or −17 for La 5d, Ge 4s and Ge 4p. A shell may have gaps between its marks, so its centre is a mean and needn't be a level. Weight in a distant band can pull a mark far out, and the centre too.", "Densities of states are of both spins, and are converged to about 5%, except beside narrow peaks and in dips. Those at the Fermi level are averaged over about 0.1 eV, so beside a steep edge they take in its tail.", "The rest of the states lies in shells that aren't named, such as most elements' outer s, or in no orbital, as between the atoms. Most metals' empty p shells aren't projected on, so their neighbours' counts and shares take in part of that weight.", "The d shell of La is wide enough to take in part of the neighbours' states, so its weight in the filled states and at the Fermi level can be too high.", "The f shell of La is empty in the free atom, so its count is mixed in from other states, and its weight in the filled states and at the Fermi level depends much on the projection."], "values": {"filled_shells": {"La 5d": {"electrons_per_atom": 2.0, "centre_eV": -2.88, "lower_mark_eV": -7.5, "upper_mark_eV": -0.6}, "La 4f": {"electrons_per_atom": 0.2, "centre_eV": -2.06, "lower_mark_eV": -4.7, "upper_mark_eV": -0.4}, "Rh 4d": {"electrons_per_atom": 8.4, "centre_eV": -2.81, "lower_mark_eV": -5.0, "upper_mark_eV": -1.2}, "Ge 4s": {"electrons_per_atom": 1.3, "centre_eV": -9.66, "lower_mark_eV": -10.8, "upper_mark_eV": -5.5}, "Ge 4p": {"electrons_per_atom": 2.7, "centre_eV": -3.97, "lower_mark_eV": -6.0, "upper_mark_eV": -0.9}}, "states_at_the_fermi_level_per_eV_per_atom": 0.25, "mean_states_per_eV_per_atom_in_ranges_from_the_fermi_level": {"−1.5 to 0 eV": 0.63, "−0.3 to 0 eV": 0.44, "0 to 0.3 eV": 0.21, "0 to 1.5 eV": 0.64}, "shares_at_the_fermi_level_percent": {"Rh 4d": 40, "Ge 4p": 24, "La 5d": 20, "Ge 4s": 4, "La 4f": 2, "the rest": 10}, "states_at_the_fermi_level_per_eV_per_atom_of_its_element": {"La 5d": 0.3, "La 4f": 0.03, "Rh 4d": 0.2, "Ge 4s": 0.033, "Ge 4p": 0.18}}, "structure": {"cell": {"a": 5.678, "c": 3.76}, "sites": [["La", "1a", 0, 0, 0], ["Rh", "3g", 0.5, 0, 0.5], ["Ge", "2c", "1/3", "2/3", 0]], "relaxed_in": "r²SCAN", "starting_structure": "a calculated one from the Open Quantum Materials Database"}, "ground_state": {"method": "r²SCAN", "program": "our DFT code", "energy_above_hull_meV_per_atom": 21, "magnetic_order": "none"}, "notes_on_the_results": {"notes": ["Within 1.5 eV of the Fermi level the density of states, per eV and atom and averaged over about 0.1 eV, is highest (1.41) at the lower end of that range. Within 1.5 eV of the Fermi level it is lowest (0.21) at +0.15 eV.", "The remaining notes are on the crystal's structure and ground state.", "The crystal lies 21 meV per atom above another structure of this formula, one built by analogy with a form of LaRh₃Si₂, in space group Imma."]}, "run_times": {"this_property": ["Our DFT code, r²SCAN single point with density of states (6 atoms, 490 k-points, 3,528-point k-mesh for the density of states): 36 s on 4 vCPUs (AMD EPYC)."]}}